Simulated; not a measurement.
{"formula": "TiCl4", "space_group": "P2_1/c", "property": "band gap under pressure", "method": {"name": "r²SCAN+rVV10, from cells of slightly less and more volume with the shape and atoms relaxed, at 0 K", "program": "dft", "known_error": "In our tests of r²SCAN on nine mostly stiff crystals without moments, the gap's dE/d ln V was on average 1.0 eV from the measured one and its dE/dP 7 meV per GPa, though a soft crystal's error per GPa can be many times that."}, "notes": ["Its molecules, chains or layers are only weakly bound to one another, so the modulus, and any slope per GPa, is rough.", "The remaining notes are on the crystal's structure and ground state.", "A real form can lie above another if it is made at high pressure or temperature. DFT can also misrank two forms, as r²SCAN puts rutile above anatase, and hcp Co above bcc.", "In a crystal of molecules, the gap in r²SCAN+rVV10 was typically 35 to 45% narrower than by G₀W₀ in our tests."], "caution": "Some of these results are doubtful; see the notes after them.", "values": {"gap_slope_with_pressure_meV_per_GPa": -126, "gap_slope_with_log_volume_eV": 1.03, "least_direct_gap_slope_with_log_volume_eV": 0.86, "hydrostatic_bulk_modulus_GPa": 8.2}, "structure": {"cell": {"a": 9.558, "b": 6.406, "c": 9.577, "beta": 102.05}, "sites": [["Ti", "4e", 0.25, 0.0786, 0.3698], ["Cl", "4e", 0.0676, 0.0767, 0.1911], ["Cl", "4e", 0.1916, 0.581, 0.0495], ["Cl", "4e", 0.311, 0.1009, 0.9274], ["Cl", "4e", 0.427, 0.5832, 0.8065]], "relaxed_in": "r²SCAN+rVV10", "starting_structure": "a measured one from the Crystallography Open Database"}, "ground_state": {"method": "r²SCAN+rVV10", "program": "dft", "energy_above_hull_meV_per_atom": 12, "band_gap_eV": 3.61, "magnetic_order": "none"}, "notes_on_the_results": {"notes": ["With 2% less and more volume (steps of 0.02 in ln V), and the shape and atoms relaxed, the pressure changes by +0.18 and −0.15 GPa, which is a bulk modulus of 8.2 GPa. Each 1% of volume changes a by 0.34%, b by 0.32% and c by 0.34%, and the angles too.", "The r²SCAN+rVV10 gap changes by −21 meV when squeezed and by +20 meV when stretched, so dE/d ln V is 1.03 eV and dE/dP is −125.6 meV per GPa.", "The least direct gap changes by −17 meV when squeezed and by +17 meV when stretched, so its dE/d ln V is 0.86 eV and its dE/dP is −104.8 meV per GPa.", "A slope of under 1 eV in the volume is within the method's error, so even its sign is unsure.", "The remaining notes are on the crystal's structure and ground state.", "The crystal lies 12 meV per atom above another structure of this formula, one built by analogy with a form of TiI₄, in space group C2/c."]}, "run_times": {"this_property": ["r²SCAN+rVV10 relaxation in a fixed cell, 9 runs (20 atoms, 72 k-points): from 12 s (1 step) to 43 s (4 steps) on 16 vCPUs, summing to 3.8 min.", "r²SCAN+rVV10 single point with band energies, 3 runs (20 atoms, 18 k-points, bands at 30 k-points): 6 to 14 s each on 16 vCPUs, summing to 27 s.", "Together these used 67 vCPU-minutes."]}}